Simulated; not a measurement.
{"formula": "AgMgInF6", "space_group": "P4_2nm", "property": "point defect", "of": {"defect": "In vacancy"}, "method": {"name": "r²SCAN supercell at one k-point, searched from several starting structures in PBEsol, corrected for its size, and set against HSE06's band edges", "program": "VASP 6.6.1, with our DFT code for the band edges and the permittivity, and pydefect 0.10.1 for the correction"}, "notes": ["Charges from +1 to −3 were calculated, in a supercell of 72 atoms whose images lie 10.1 Å apart. There, at one mean-value k-point, away from Γ, VASP relaxed 29 defect structures with PBEsol, and then, with r²SCAN, the best at each charge that the defect held. A relaxation stops, often at its first step in the second functional, once it is predicted to gain under 4 meV more in the first or 8 meV in the second, and that gain is counted. One that runs out of steps may have up to 50 meV left. The size correction (after Kumagai and Oba) uses a static permittivity of 5.4 to 6.4 by axis.", "Each charge's spin was chosen at a k-point that splits degenerate levels, and in PBEsol unless another came close there, so a higher one may be the true one. Only the nearest neighbours are listed, so longer bonds may be left out.", "The remaining notes are on the crystal's structure and ground state.", "r²SCAN puts Cu's and Ag's filled d levels too high, so such a compound's gap is typically 1 to 2 eV too narrow, and can close."], "caution": "Some of these results are doubtful; see the notes after them.", "values": {"stable_charges": null, "transition_levels": null, "formation_energy_with_fermi_level_at_valence_band_top_eV": null, "formation_energy_with_fermi_level_in_mid_gap_eV": null}, "structure": {"cell": {"a": 5.036, "c": 9.84}, "sites": [["Ag", "2a", 0, 0, 0], ["Mg", "2a", 0, 0, 0.3309], ["In", "2a", 0, 0, 0.6697], ["F", "4c", 0.1721, 0.1721, 0.4954], ["F", "4c", 0.2102, 0.2102, 0.1954], ["F", "4c", 0.2222, 0.2222, 0.8083]], "relaxed_in": "r²SCAN", "starting_structure": "a calculated one from the Alexandria database"}, "ground_state": {"method": "r²SCAN", "program": "our DFT code", "energy_above_hull_meV_per_atom": 39, "magnetic_order": "none"}, "notes_on_the_results": {"notes": ["The band edges are HSE06's, by our DFT code, 3.6 eV apart. Aligned by the mean electrostatic potential, HSE06's valence-band top lies 1.09 eV below r²SCAN's, and its conduction-band bottom 0.49 eV above r²SCAN's, whose gap is 2.03 eV with the supercell's settings. Unless it is said below, a deep level stays put while those edges move, so its depth changes by that edge's shift.", "The defect's levels aren't settled, since at a charge of +1 and −1 a run didn't finish or didn't settle.", "The study goes on without counting those runs of the defect, so none of the numbers below is settled. That leaves no calculated state at a charge of +1, though one there may be stable. It may lie far lower, so any formation energy below may be far too high, and any charge beyond those that were calculated is a guess. As the Fermi level rises through the gap, the defect's charge goes from 0 to −1, then −2, then −3. (0/−1) isn't settled: at a charge of 0, a further hole may well be held like the one before it, but this method can't show by how much. (−1/−2) lies 1.52 eV above the valence-band top and 2.09 eV below the conduction-band bottom. (−2/−3) lies 2.83 eV above the valence-band top and 0.77 eV below the conduction-band bottom. It isn't known whether the defect can turn positive.", "At a charge of −3, one F atom nearby moves 1.6 Å away from the site, and then has 1 Mg at 1.90 Å, 1 Ag at 2.25 Å and 1 In at 2.31 Å, while 2 other F atoms move 0.8 to 1.1 Å away from the site. At a charge of −2, with one unpaired electron and 53% of the atoms' spin on one Ag, one Ag atom nearby moves 1.5 Å towards the site, and then has 4 F at 2.02 to 2.29 Å, while 2 other Ag atoms move 1.2 Å towards the site. At a charge of −1, with two unpaired electrons, one Ag atom nearby moves 1.8 Å towards the site, and then has 4 F at 1.99 to 2.26 Å, while one other Ag atom moves 1.2 Å towards the site.", "Formation energy, not settled: 0.00 eV with the Fermi level in mid-gap (1.84 eV or less at the valence-band top and −4.38 eV at the conduction-band bottom), under the conditions of growth that favour the defect most, with a chemical potential, counted from the element at 0 K, of −6.54 eV for In, in equilibrium with solid InF₃ from the Materials Project, solid Ag₂InF₅ from Alexandria and solid AgF₂ from the Materials Project. Under the conditions that favour it least, it costs 2.25 eV more. Where the energy is below zero, the defect would form until it had moved the Fermi level. These energies put the crystal 39 meV per atom above its competing phases of other formulas, so it is taken as level with them, which narrows the chemical potentials' range or fixes them.", "At a charge of −1 the defect can capture an electron from the conduction-band bottom, which frees 2.09 eV. Its luminescence isn't settled, since its levels aren't, so these numbers are only for information. The atoms then move, by 14.6 amu^½ Å in mass-weighted distance, and give 0.74 eV to phonons, so the emission peaks at 1.34 eV. Of that relaxation, 0.55 eV is the correction for the cell's size, mostly for the ions' polarisation beyond it. The motion and its forces are only those within the cell. By the forces that set off that motion, the phonons' mean energy is 37 meV, and so the Huang–Rhys factor is 20. That makes the band 0.39 eV wide at half its height in the cold, and 0.50 eV at 300 K. The two states' parabolas cross 0.60 eV up, which is the classical barrier to capture without light. Any error in HSE06's gap passes into these energies.", "At a charge of +1 and −1 at least one starting structure didn't settle, or rearranged the whole cell, and is left out. At a charge of −1 or above, the vacancy's holes can bond the anions around it in many ways. So further starting structures brought those anions together, or moved one towards the empty site. The most promising new structures, if any, were also relaxed in r²SCAN, and count where it finds them clearly lower. A still lower one isn't ruled out.", "These further numbers aren't settled. By r²SCAN's own states, at 0, −1, −2 and −3, (0/−1) lies 0.00 eV inside the valence band. A carrier in a wide orbital is counted from its band edge there, and moves with it from r²SCAN to HSE06. The energy of so spread a hole depends on the cell. At its one k-point, the perfect crystal's highest filled level lies 0.02 eV below the valence-band top."], "on_the_method": {"known_error": "This sort of defect wasn't checked systematically, but donors' levels deeper than 0.1 eV were 0.4 eV from measured ones on average, and anion vacancies' 0.6 eV; formation energies were 0.5 eV off for Schottky and Frenkel pairs, nearly all in halides, and a like calculation of neutral oxygen vacancies was 0.8 eV off."}}, "run_times": {"this_property": ["Our DFT code, r²SCAN single point (18 atoms, 75 k-points): 11 s on 4 vCPUs (AMD EPYC).", "Our DFT code, HSE06 single point with band energies (18 atoms, 75 k-points, bands at 1 k-point): 77 s on 16 vCPUs (AMD EPYC).", "Our DFT code, r²SCAN single point with band energies (18 atoms, 64 k-points, bands at 4 k-points): 13 s on 4 vCPUs (AMD EPYC).", "Our DFT code, r²SCAN DFPT Γ-point phonons, permittivity and Born charges with their ground state (18 atoms, 64 k-points, further k-points of its own for the field's response): 54 s on 16 vCPUs (AMD EPYC).", "pydefect, finite-size charge corrections, 18 runs: 2 to 3 s each on 4 vCPUs, summing to 41 s.", "Its runs, timed or not, include those on the perfect crystal, and any on an element, but not those behind its hull of competing phases."]}}